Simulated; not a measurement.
{"formula": "BaSrAgSb", "space_group": "F-43m", "property": "band gap", "method": {"name": "HSE06, without phonons or spin–orbit coupling, but for the values that name the coupling", "program": "dft", "known_error": "In our tests on 80 compounds of Cu or Ag, HSE06 missed the measured gap by 0.35 eV on average, and was usually too narrow."}, "notes": ["HSE06's band edges were sought on its k-mesh, at points where the ground state's bands lie at or near their edges, and where its own levels pointed to a narrower gap. So a place that symmetry doesn't fix is usually taken from those bands, and is only rough.", "The change that spin–orbit coupling makes to the gap is from HSE06 made self-consistent with it.", "Coordinates of k are in the reciprocal axes of the conventional cell."], "structure": {"cell": {"a": 8.082}, "sites": [["Ba", "4a", 0, 0, 0], ["Sr", "4b", 0.5, 0.5, 0.5], ["Ag", "4c", 0.25, 0.25, 0.25], ["Sb", "4d", 0.75, 0.75, 0.75]], "relaxed_in": "r²SCAN+rVV10", "starting_structure": "a calculated one from the Alexandria database"}, "values": {"band_gap_eV": 0.38, "gap_type": "indirect", "valence_top_at": "near k = (0.4, 0.4, 0.4)", "conduction_bottom_at": "near k = (0.4, 0, 0)", "least_direct_gap_eV": 0.87, "least_direct_gap_at": "near k = (0.4, 0.4, 0.4)", "band_gap_with_spin_orbit_eV": 0.38, "least_direct_gap_with_spin_orbit_eV": 0.8}, "ground_state": {"method": "r²SCAN+rVV10", "program": "dft", "energy_above_hull_meV_per_atom": 82, "band_gap_eV": 0.34, "band_gap_with_spin_orbit_eV": 0.34, "magnetic_order": "none"}, "run_times": {"this_property": ["HSE06 single point with band energies, 2 runs (4 atoms): 6 s (3×3×3 k-mesh, bands at 2 k-points) and 9 s (5×5×5 k-mesh, bands at 1 k-point) on 16 vCPUs (AMD EPYC).", "HSE06+SOC single point with band energies (4 atoms, 3×3×3 k-mesh, bands at 2 k-points): 30 s on 16 vCPUs (AMD EPYC).", "Together these used 12 vCPU-minutes."]}}